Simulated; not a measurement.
{"subject": "A step of wet etching: the Si–Si bond of SiH₃–SiH₃, attacked in water by HF₂⁻, with no further water molecules", "context": "The cluster is a free molecule that stands for one site of silicon, with no lattice to hold it. The etchant is met in buffered and dilute HF. Clusters and etchants are crossed systematically, so this needn't be a workable etch, and one step's rate isn't a film's etch rate.", "cluster_smiles": "[SiH3:1][SiH3:2]", "etchant_smiles": "[F-:3].F", "numbered_atoms": "1 is the centre, 2 leaves it, and 3 or an atom like it attacks. Protons on N, O, S and halogens are free to move, so the names are of the starting forms.", "total_charge": -1, "method": {"search": "A learned potential (OrbMol-v2), with a correction for the solvent that we fitted to DFT, searched at random for the complexes, intermediates and saddles, with protons passing directly or by way of the other molecules. It kept only paths on which the named etchant breaks the named bond, though a water may bind the centre too, and which leave the cluster's other bonds whole. So an attack by another of the molecules, on another bond or on a capping group may be faster. Most of that search ran on a quicker network that we taught to copy the potential, which then refined the lowest. All structures are closed shells, so no path by way of radicals, or of the solid's own electrons and holes, was searched.", "structures_and_vibrations": "B3LYP-D4 in PySCF, in a C-PCM continuum of water with SMD's radii (but at least 2 Å for metals), then converged the lowest candidates, followed each saddle downhill to both its ends by relaxations in short steps, and gave the vibrations, by differences of its forces. Its basis is def2-SVP on H to F, and def2-TZVP on heavier atoms without the main groups' f functions, with diffuse functions on N, chalcogens and halogens. Every structure, vibration and energy here is from DFT or beyond. ", "energies": "Final energies are single points by PySCF, in the def2-TZVPD basis with density fitting, in SMD's continuum of water at 25 °C, with SMD18's radii for Br and I and at least 2 Å for each metal. Elements past Kr have def2's scalar-relativistic core potentials, and there is no other relativity, no spin–orbit coupling and no counterpoise correction. The second continuum is C-PCM, with 1.2 times the van der Waals radii (1.32 Å for H, and at least 2.4 Å for metals) and no surface tensions. The values in a vacuum are on the same structures. There most ions with two or more negative charges don't bind their last electrons, which only the basis holds in. CCSD(T) is a composite estimate of its basis limit in a vacuum, with ωB97M-V's solvation energy added: Hartree–Fock in quadruple zeta, MP2's correlation extrapolated from triple and quadruple zeta (both by PySCF), and Psi4's DLPNO-CCSD(T) less its local MP2 in triple zeta, with its normal cut-offs, but for a tight one on pairs and looser ones on triples. The bases are jun-cc-pV(n+d)Z for H, B to F and Al to Cl, cc-pwCVnZ for the d block, and aug-cc-pwCVnZ less its highest diffuse shell for the heavier p block, with core potentials from Cu on. The d block's outer cores and the heavier p block's d shells are correlated, and other cores are frozen. On 14 small reactions of ours, the local approximation was 0.014 eV (0.6% of their mean size) from canonical CCSD(T) on average, and at most 0.04 eV (3%), and bound every complex a little too weakly.", "charges_and_bond_orders": "Charges, Wiberg's bond orders (both in intrinsic atomic orbitals) and frontier levels are ωB97M-V's in SMD. Atoms are numbered by their lines in that point's own structure, and angles are in degrees.", "free_energies": "A free energy adds to each method's energy the zero-point and thermal terms of a rigid rotor and harmonic oscillator, with Grimme's free-rotor entropy for soft modes, at 1 mol/L. Each state is the lowest arrangement that was found for it, with no symmetry number or entropy of conformers, so values are for one bond. Changes of conformer and of hydrogen bonds, the moves of protons away from an intermediate's centre or within the reactants' and products' complexes, and a metal's uptake of water are all taken to be fast.", "barriers_and_rates": "The barrier is the largest rise in free energy along the path, from the separate reactants, their complex, or any intermediate that is reached before that rise's top. B3LYP-D4, with estimated thermal terms, judges which minima off the path are so reached. But where such a minimum seemed deep enough to raise the barrier, and its way in lay within about 30 kJ/mol of that top, ωB97M-V at 25 °C settles it for all methods. Every method's barrier is along the path that is lowest by ωB97M-V, which needn't be its own lowest. Rates are Eyring's, with no tunnelling or recrossing. The continuum is that of pure water at 25 °C at every temperature, which is a rough stand-in for a hot or concentrated bath, and its own entropy is counted in the energy. Bringing molecules together costs a gas's entropy here, so a barrier from the separate reactants probably grows too fast with temperature, by roughly 15 kJ/mol in 100 K, and these rates give no reliable activation energy."}, "known_errors": "These calculations missed their check against measurements, in every method. On 31 measured rates of molecules in water, ωB97M-V's barriers are 13 kJ/mol (17%) off on average, which is over a hundredfold in rate. It orders 49 of 53 clearly different pairs of molecules' rates rightly, but its differences are about as far off as the measured ones are large. Against 19 etch rates of Si, Ge and their compounds, each taken as one site's barrier, it's 27 kJ/mol (30%) off, and orders only 16 of 21 clear pairs rightly, so it doesn't predict selectivities. Its 22 activation energies are 30 kJ/mol (51%) too low on average. No molecule tested an oxidation, fluoride's attack on Si, or any bond of Si or Ge but Si–O, and nothing tested HfO₂, ZrO₂, a low-k film or any III–V compound but AlN. For Si–Si and Si–H bonds, ωB97M-V's barriers are 4 kJ/mol (5%) off on average against five etch rates of silicon, in baths with no oxidant. The continuum alone hydrates a small ion too weakly, so with few waters the separate reactants lie too high, by tens of kJ/mol where there are none, and the levels above them are too low. The barrier can still be much higher, with so little water to carry a proton or hydrate the group that leaves. In our own tests, three new searches in place of the one, with an earlier and less thorough way of following them up, moved 102 barriers by 4 kJ/mol (6%) on average, 13 of them by over 10, and by at most 26. Converging and vibrating the structures again in a triple-zeta basis on every atom moved 21 smaller cases' barriers by 1.2 kJ/mol (1.4%) on average, and by at most 4. The forces leave out the grid's response. Adding it, on a finer grid, moved 34 structures' free energies by 0.3 kJ/mol on average (0.4% of a typical barrier), and by at most 3.", "separate_reactants": {"about": "The zero of every level is the cluster alone at 1 mol/L, and the etchant together with its waters at 1 mol/L, each in the continuum.", "cluster": {"centre": "Si1", "centre's_charge": 0.39, "centre's_neighbours": [{"atoms": "Si1–Si2", "group": "SiH₃, which leaves", "length_ang": 2.348, "bond_order": 1.01, "charge": 0.39}, {"atoms": "Si1–H3", "group": "H", "length_ang": 1.487, "bond_order": 0.96, "charge": -0.13, "angle_from_the_leaving_atom": 110}, {"atoms": "Si1–H4", "group": "H", "length_ang": 1.487, "bond_order": 0.96, "charge": -0.13, "angle_from_the_leaving_atom": 110}, {"atoms": "Si1–H5", "group": "H", "length_ang": 1.487, "bond_order": 0.96, "charge": -0.13, "angle_from_the_leaving_atom": 110}], "highest_filled_eV": -10.248, "lowest_empty_eV": 1.155}, "etchant_with_its_waters": {"molecules": "HF₂⁻", "highest_filled_eV": -11.583}}, "mechanism": "associative: the centre takes a new group, and the bond breaks afterwards", "lowest_path_found": [{"point": "the reactants' complex", "molecules": "Si₂H₆ + HF₂⁻", "free_energy_at_25_C_kJ_per_mol": {"ωB97M-V": 23.7, "PBE0-D3(BJ)": 27.6, "r²SCAN-D4": 22.7, "LC-ωPBE-D3(BJ)": 28.0, "CCSD(T)": 26.1, "ωB97M-V in C-PCM": 25.1}, "energy_without_thermal_terms_by_ωB97M-V_kJ_per_mol": -9.5, "centre": "Si1", "centre's_charge": 0.4, "centre's_neighbours": [{"atoms": "Si1–Si2", "group": "SiH₃, which leaves", "length_ang": 2.347, "bond_order": 1.01, "charge": 0.4}, {"atoms": "Si1–H5", "group": "H", "length_ang": 1.485, "bond_order": 0.96, "charge": -0.13, "angle_from_the_leaving_atom": 112}, {"atoms": "Si1–H6", "group": "H", "length_ang": 1.485, "bond_order": 0.96, "charge": -0.13, "angle_from_the_leaving_atom": 112}, {"atoms": "Si1–H7", "group": "H", "length_ang": 1.492, "bond_order": 0.94, "charge": -0.15, "angle_from_the_leaving_atom": 110}]}, {"point": "saddle 1", "what": "Between the two ends of its descents, Si1–F4 forms.", "unstable_mode_per_cm": "189i", "that_mode_mostly_changes": ["Si1–H5", "Si1–H7"], "free_energy_at_25_C_kJ_per_mol": {"ωB97M-V": 67.7, "PBE0-D3(BJ)": 72.8, "r²SCAN-D4": 69.3, "LC-ωPBE-D3(BJ)": 80.2, "CCSD(T)": 69.9, "ωB97M-V in C-PCM": 68.7}, "energy_without_thermal_terms_by_ωB97M-V_kJ_per_mol": 28.8, "centre": "Si1", "centre's_charge": 0.64, "centre's_neighbours": [{"atoms": "Si1–Si2", "group": "SiH₃, which leaves", "length_ang": 2.349, "bond_order": 0.96, "charge": 0.32}, {"atoms": "Si1–F4", "group": "F", "length_ang": 1.8, "bond_order": 0.33, "charge": -0.72, "hydrogen_bonds_accepted": 0, "angle_from_the_leaving_atom": 94}, {"atoms": "Si1–H5", "group": "H", "length_ang": 1.581, "bond_order": 0.75, "charge": -0.31, "angle_from_the_leaving_atom": 87}, {"atoms": "Si1–H6", "group": "H", "length_ang": 1.496, "bond_order": 0.9, "charge": -0.19, "angle_from_the_leaving_atom": 122}, {"atoms": "Si1–H7", "group": "H", "length_ang": 1.514, "bond_order": 0.84, "charge": -0.21, "angle_from_the_leaving_atom": 119}]}, {"point": "intermediate 1", "what": "an adduct", "molecules": "Si₂H₆F⁻ + HF", "free_energy_at_25_C_kJ_per_mol": {"ωB97M-V": 50.7, "PBE0-D3(BJ)": 50.3, "r²SCAN-D4": 43.6, "LC-ωPBE-D3(BJ)": 59.8, "CCSD(T)": 54.8, "ωB97M-V in C-PCM": 51.2}, "energy_without_thermal_terms_by_ωB97M-V_kJ_per_mol": 12.5, "centre": "Si1", "centre's_charge": 0.7, "centre's_neighbours": [{"atoms": "Si1–Si2", "group": "SiH₃, which leaves", "length_ang": 2.346, "bond_order": 0.96, "charge": 0.33}, {"atoms": "Si1–F3", "group": "F", "length_ang": 1.763, "bond_order": 0.38, "charge": -0.7, "hydrogen_bonds_accepted": 0, "angle_from_the_leaving_atom": 96}, {"atoms": "Si1–H5", "group": "H", "length_ang": 1.659, "bond_order": 0.56, "charge": -0.31, "angle_from_the_leaving_atom": 82}, {"atoms": "Si1–H6", "group": "H", "length_ang": 1.491, "bond_order": 0.91, "charge": -0.19, "angle_from_the_leaving_atom": 120}, {"atoms": "Si1–H7", "group": "H", "length_ang": 1.491, "bond_order": 0.91, "charge": -0.19, "angle_from_the_leaving_atom": 120}]}, {"point": "saddle 2", "what": "Between the two ends of its descents, Si1–Si2 breaks and H11 moves from F4 to Si2.", "unstable_mode_per_cm": "235i", "that_mode_mostly_changes": ["Si1–Si2"], "free_energy_at_25_C_kJ_per_mol": {"ωB97M-V": 70.9, "PBE0-D3(BJ)": 75.7, "r²SCAN-D4": 72.3, "LC-ωPBE-D3(BJ)": 88.3, "CCSD(T)": 75.1, "ωB97M-V in C-PCM": 71.0}, "energy_without_thermal_terms_by_ωB97M-V_kJ_per_mol": 35.9, "centre": "Si1", "centre's_charge": 0.77, "centre's_neighbours": [{"atoms": "Si1–Si2", "group": "SiH₃, which leaves", "length_ang": 2.604, "bond_order": 0.7, "charge": 0.06}, {"atoms": "Si1–F3", "group": "F", "length_ang": 1.753, "bond_order": 0.38, "charge": -0.7, "hydrogen_bonds_accepted": 0, "angle_from_the_leaving_atom": 172}, {"atoms": "Si1–H5", "group": "H", "length_ang": 1.492, "bond_order": 0.88, "charge": -0.19, "angle_from_the_leaving_atom": 80}, {"atoms": "Si1–H6", "group": "H", "length_ang": 1.487, "bond_order": 0.9, "charge": -0.2, "angle_from_the_leaving_atom": 91}, {"atoms": "Si1–H7", "group": "H", "length_ang": 1.487, "bond_order": 0.9, "charge": -0.2, "angle_from_the_leaving_atom": 91}], "other_changing_bonds": [{"atoms": "Si2–H11", "length_ang": 2.389, "bond_order": 0.05}, {"atoms": "F4–H11", "length_ang": 0.95, "bond_order": 0.71}]}, {"point": "the products' complex", "molecules": "SiH₃F₂⁻ + SiH₄", "free_energy_at_25_C_kJ_per_mol": {"ωB97M-V": -94.6, "PBE0-D3(BJ)": -63.6, "r²SCAN-D4": -80.0, "LC-ωPBE-D3(BJ)": -73.4, "CCSD(T)": -87.8, "ωB97M-V in C-PCM": -93.4}, "energy_without_thermal_terms_by_ωB97M-V_kJ_per_mol": -131.9, "centre": "Si1", "centre's_charge": 1.12, "centre's_neighbours": [{"atoms": "Si1–Si2", "group": "SiH₄, which leaves", "length_ang": 4.016, "bond_order": 0, "charge": 0.57}, {"atoms": "Si1–F3", "group": "F", "length_ang": 1.776, "bond_order": 0.42, "charge": -0.71, "hydrogen_bonds_accepted": 0}, {"atoms": "Si1–F4", "group": "F", "length_ang": 1.776, "bond_order": 0.42, "charge": -0.71, "hydrogen_bonds_accepted": 0}, {"atoms": "Si1–H5", "group": "H", "length_ang": 1.491, "bond_order": 0.89, "charge": -0.24}, {"atoms": "Si1–H6", "group": "H", "length_ang": 1.491, "bond_order": 0.88, "charge": -0.24}, {"atoms": "Si1–H7", "group": "H", "length_ang": 1.492, "bond_order": 0.89, "charge": -0.23}]}], "barrier": {"at_25_C_kJ_per_mol": {"ωB97M-V": 70.9, "PBE0-D3(BJ)": 75.7, "r²SCAN-D4": 72.3, "LC-ωPBE-D3(BJ)": 88.3, "CCSD(T)": 75.1, "ωB97M-V in C-PCM": 71.0}, "range_over_the_methods_kJ_per_mol": 17.4, "that_range_as_percent_of_ωB97M-V's_barrier": 25, "by_ωB97M-V_it_runs": "from the separate reactants to saddle 2", "its_parts_by_ωB97M-V_kJ_per_mol": {"energy_in_a_vacuum": -64.3, "the_continuum": 100.2, "zero_point_energy": 4.0, "thermal_enthalpy": 3.2, "minus_T_times_entropy": 27.8}, "the_same_rise_by_the_structures'_B3LYP-D4_kJ_per_mol": 101.9}, "rates": [{"celsius": 25, "barrier_by_ωB97M-V_kJ_per_mol": 70.9, "log10_of_the_rate_per_second_with_1_mol_per_L_of_etchant": {"ωB97M-V": 0.4, "PBE0-D3(BJ)": -0.5, "r²SCAN-D4": 0.1, "LC-ωPBE-D3(BJ)": -2.7, "CCSD(T)": -0.4, "ωB97M-V in C-PCM": 0.4}, "log10_of_the_dilute_rate_constant_from_the_separate_reactants_by_ωB97M-V_L_per_mol_s": 0.4}, {"celsius": 80, "barrier_by_ωB97M-V_kJ_per_mol": 76.3, "log10_of_the_rate_per_second_with_1_mol_per_L_of_etchant": {"ωB97M-V": 1.6, "PBE0-D3(BJ)": 0.9, "r²SCAN-D4": 1.4, "LC-ωPBE-D3(BJ)": -1.0, "CCSD(T)": 1.0, "ωB97M-V in C-PCM": 1.6}}], "net_reaction": {"about": "That bond's reaction with the neutral reagent, between separate molecules in the continuum with no explicit water, each at 1 mol/L but for water, which is pure. Against eight measured equilibria, ωB97M-V's net reactions are 28 kJ/mol (109%) too favourable for the four in which HF replaces a borate's OH, and 6 (47%) off on average for the rest. Against the NBS tables (Wagman et al., J. Phys. Chem. Ref. Data 11, Suppl. 2, 1982), ωB97M-V in SMD hydrates a lone HF 14 kJ/mol (43%) too weakly, and a water 4 kJ/mol (16%) too strongly, which by itself makes the side with HF too high.", "smiles": "F + [SiH3][SiH3] >> F[SiH3] + [SiH4]", "free_energy_at_25_C_kJ_per_mol": {"ωB97M-V": -116.2, "PBE0-D3(BJ)": -93.1, "r²SCAN-D4": -108.8, "LC-ωPBE-D3(BJ)": -101.3, "CCSD(T)": -111.1, "ωB97M-V in C-PCM": -117.5}, "energy_without_thermal_terms_by_ωB97M-V_kJ_per_mol": -111.5}, "other_saddles_or_held_points": {"about": "These are the structures' own B3LYP-D4 energies, with no thermal terms, above the reactants' complex. None is on the paths above.", "list": [{"between": ["intermediate 1", "an intermediate with the bond broken and a new group on the centre"], "is_a_saddle": true, "energy_kJ_per_mol": 72.8, "changing_bonds_ang": ["Si–Si 2.61"]}]}, "starts_in_the_search": 13043, "doubts": ["Some of these results are doubtful; see the notes after them."], "series": ["Si–SiH₃, with H or SiH₃ on the centre, in which what changes is the number of SiH₃ groups on the centre", "Si–SiH₃, with H or OH on the centre, in which what changes is the number of OH groups on the centre", "Si–SiH₃, with H or F on the centre, in which what changes is the number of F groups on the centre", "MH₃–M′H₃, in which what changes is the elements M and M′", "Si–SiH₃, with H or NH₂ on the centre, in which what changes is the number of NH₂ groups on the centre", "SiH₃–SiH₃ with each etchant"], "structures_ang": {"the separate cluster": ["Si 0.959 0.636 -0.232", "Si -0.959 -0.636 0.233", "H 0.786 1.385 -1.506", "H 1.211 1.614 0.860", "H 2.148 -0.247 -0.360", "H -1.225 -1.594 -0.873", "H -0.777 -1.407 1.492", "H -2.143 0.249 0.387"], "the reactants' complex": ["Si -0.803 1.263 -0.778", "Si -0.730 -0.195 1.059", "F 2.488 -2.438 -0.004", "F 1.698 -0.442 -0.782", "H -0.837 0.523 -2.066", "H 0.345 2.204 -0.782", "H -2.043 2.090 -0.720", "H -0.716 -1.617 0.630", "H -1.943 -0.007 1.907", "H 0.450 0.067 1.922", "H 2.092 -1.448 -0.387"], "saddle 1": ["Si 0.026 0.015 -0.836", "Si 1.409 -0.183 1.053", "F -3.323 0.494 0.041", "F 0.711 -1.447 -1.631", "H -0.629 1.269 -0.130", "H 0.419 0.834 -2.024", "H -1.315 -0.688 -0.852", "H 0.565 -0.379 2.271", "H 2.149 1.096 1.275", "H 2.433 -1.271 1.073", "H -2.445 0.260 -0.239"], "intermediate 1": ["Si 0.205 0.592 0.641", "Si 0.333 0.273 -1.680", "F 1.012 2.159 0.661", "F -1.281 -2.167 2.229", "H -0.548 -0.884 0.564", "H 1.229 -0.014 1.540", "H -1.034 1.152 1.251", "H -1.038 0.087 -2.241", "H 0.981 1.354 -2.481", "H 1.080 -0.985 -1.975", "H -0.939 -1.569 1.491"], "saddle 2": ["Si -0.600 0.344 -1.156", "Si 0.280 -1.080 0.838", "F -1.278 1.105 -2.583", "F 1.121 2.119 1.271", "H -1.086 -1.005 -1.568", "H 0.784 0.767 -1.502", "H -1.420 1.174 -0.235", "H 1.066 -0.641 2.060", "H -0.872 -1.812 1.474", "H 1.147 -2.195 0.314", "H 0.858 1.225 1.087"], "the products' complex": ["Si 1.520 0.401 -0.932", "Si -1.820 -0.481 1.116", "F 2.577 0.172 0.477", "F 0.465 0.627 -2.342", "H 1.046 1.697 -0.367", "H 0.804 -0.864 -0.600", "H 2.711 0.369 -1.829", "H -0.657 -0.060 1.934", "H -1.946 0.402 -0.069", "H -3.055 -0.377 1.934", "H -1.644 -1.887 0.679"]}, "notes_on_the_results": {"doubts": ["The structures' own method gives a barrier 31 kJ/mol higher, so ωB97M-V's own saddle may lie elsewhere."]}, "run_times": ["search by a learned potential (OrbMol-v2) plus a model of solvation (11 atoms): 1,922 s on 16 vCPUs (AMD EPYC).", "convergence of saddles, with the descents to their ends, by B3LYP-D4 in C-PCM water, in PySCF, 4 runs (11 atoms): 32 to 957 s each on 4 vCPUs (AMD EPYC, Intel Xeon).", "relaxation of the lowest candidates by B3LYP-D4 in C-PCM water, in PySCF, 9 runs (2 to 11 atoms): 12 to 194 s each on 4 vCPUs (AMD EPYC, Intel Xeon).", "vibrations by B3LYP-D4 in C-PCM water, in PySCF, 10 runs (2 to 11 atoms): 6 to 182 s each on 4 vCPUs (AMD EPYC, Intel Xeon).", "search by a learned potential (OrbMol-v2) plus a model of solvation, 5 runs (2 to 8 atoms): 11 to 21 s each on 4 vCPUs (AMD EPYC).", "def2-TZVPD single points in PySCF, in four functionals in SMD water, and in ωB97M-V also in C-PCM and a vacuum, 10 runs (2 to 11 atoms): 11 to 107 s each on 4 vCPUs (AMD EPYC, Intel Xeon)."]}